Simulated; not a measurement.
{"formula": "Co(CO3)(O2)", "space_group": "P1", "property": "magnetic ground state among collinear orders", "method": {"name": "r²SCAN+U+rVV10 (U = 2.3 eV on Co)", "program": "dft", "known_error": "On oxides and halides with a U in our tests, it told rightly whether a magnet has a net moment or is an antiferromagnet in 158 of 184, missed measured ordered moments by 0.3 μB on average, and gave an order to 10 of 11 that really have none. Its competing phases and elements may have used any of our builds. Put on one zero, their energies agreed within 0.13 meV per atom in nine of ten, but about one magnetic run in fifty ended in another state."}, "notes": ["The moments are spins alone, and a site's is that within a sphere whose radius is about 0.4 of its atom's shortest bond.", "A label such as O1 counts that element's sites, in the structure's order.", "In our tests on oxides, the gap in r²SCAN with a U missed measured ones by 0.5 eV on average, and was about as often too wide as too narrow."], "caution": "Some of these results are doubtful; see the notes after them.", "values": {"magnetic_order": "ferrimagnetic", "kind_of_order_is_decided_in_this_method": false, "net_moment_μB_per_formula_unit": 1.0, "magnetisation_T": 0.14, "site_moments_μB": {"Co": 2.54, "O1": -0.59, "O2": -0.5, "O3": 0.03, "O4": 0.04, "O5": 0.04}, "list_of_orders": [{"order": "parallel spins on Co with O1 and O2 opposed", "energy_meV_per_magnetic_atom": 0}, {"order": "spins opposed in none of the Co–Co pairs at 3.18 Å, none at 4.55 Å and all at 5.79 Å", "energy_meV_per_magnetic_atom": 1.4}, {"order": "spins opposed in none of the Co–Co pairs at 3.18 Å, all at 4.55 Å and none at 5.79 Å", "energy_meV_per_magnetic_atom": 2.4}, {"order": "spins opposed in none of the Co–Co pairs at 3.18 Å, all at 4.55 Å and all at 5.79 Å", "energy_meV_per_magnetic_atom": 3.1}, {"order": "spins opposed in all of the Co–Co pairs at 3.18 Å, all at 4.55 Å and none at 5.79 Å", "energy_meV_per_magnetic_atom": 6.8}]}, "structure": {"cell": {"a": 3.18, "b": 4.552, "c": 5.794, "alpha": 80.11, "beta": 82.1, "gamma": 86.92}, "sites": [["Co", "1a", 0, 0, 0], ["C", "1a", 0.5865, 0.4383, 0.0792], ["O", "1a", 0.0401, 0.7292, 0.5486], ["O", "1a", 0.1645, 0.9323, 0.6289], ["O", "1a", 0.5012, 0.7214, 0.0769], ["O", "1a", 0.4964, 0.3103, 0.9079], ["O", "1a", 0.792, 0.2889, 0.2329]], "relaxed_in": "r²SCAN+U+rVV10 (U = 2.3 eV on Co)", "starting_structure": "a calculated one from the Alexandria database"}, "ground_state": {"method": "r²SCAN+U+rVV10", "program": "dft", "energy_above_hull_meV_per_atom": 124}, "notes_on_the_results": {"notes": ["By their coarse meshes of k-points, the list's energies can be several meV off.", "The crystal holds O₂ or O₃ units that are hardly reduced. They gain from oxygen's fitted energy without having reacted, so it looks more stable than it is.", "The magnetic order is undecided, since the lowest states are too close to rank with confidence. The values are for one of them.", "This is the lowest state found from 59 collinear starts. The list's distances and energies, per Co, are from rougher runs with fewer k-points, on one structure close to the final one. In the rougher runs, an opposed order at +2.4 meV per Co has a gap in r²SCAN+U+rVV10 that is 0.14 eV wider than parallel spins'. Spins are opposed in all of the contacts between its O₂ radicals and their nearest Co atoms, at 2.21 Å. In the list, each spin on O was started as it lies to its nearest metal spin in this state, unless it has other directions. Spins are parallel on the metal atoms, but some on O are opposed to them, so it's in effect a ferrimagnet. The list leaves out further states.", "The electrons with a U may settle in several states, and this is the lowest that a search found in this cell."]}}